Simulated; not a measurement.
{"formula": "BaRhPdIn2", "space_group": "P4/nmm", "property": "electric field gradients and quadrupole couplings", "method": {"name": "r²SCAN", "program": "our DFT code", "known_error": "In our tests on 74 crystals, 83 quadrupole couplings of various elements lay typically 10% from the measured ones, and within 25% four times in five, though small ones can be far off."}, "notes": ["The gradients are for atoms at rest. Vzz is the tensor's principal value of largest size. A coupling is the size of eQVzz/h, for the isotope's tabulated quadrupole moment Q (Stone, IAEA, INDC(NDS)-0833, 2021). A site's number counts its element's sites in the structure's order.", "Spin–orbit coupling is left out, which can move the gradients at and beside In. In our tests it moved some heavy elements' by next to nothing, and Bi's in Bi₂Se₃ by over half.", "The gradient at Pd is what is left of large parts that cancel. In our repeats of gradients over 0.3 × 10²¹ V/m² that passed our other checks, our DFT code's and VASP's sizes differed by over a quarter at 3 of 36 sites of Pd and 12 of 55 of Pt."], "caution": "Some of these results are doubtful; see the notes after them.", "values": {"sites": {"Ba": {"Vzz_1e21_V_per_m2": -0.99, "asymmetry": 0.0, "isotope": "137Ba", "quadrupole_coupling_size_MHz": 5.66, "highest_NQR_line_MHz": 2.83}, "Rh": {"Vzz_1e21_V_per_m2": -3.75, "asymmetry": 0.0}, "Pd": {"Vzz_1e21_V_per_m2": 8.11, "asymmetry": 0.0, "isotope": "105Pd", "quadrupole_coupling_size_MHz": 129, "highest_NQR_line_MHz": 38.8}, "In1": {"Vzz_1e21_V_per_m2": 5.9, "asymmetry": 0.0, "Vzz_axis": "along c", "isotope": "115In", "quadrupole_coupling_size_MHz": 110, "highest_NQR_line_MHz": 18.3}, "In2": {"Vzz_1e21_V_per_m2": -7.64, "asymmetry": 0.0, "Vzz_axis": "along c (towards a neighbouring Rh)", "isotope": "115In", "quadrupole_coupling_size_MHz": 143, "highest_NQR_line_MHz": 23.8}}}, "structure": {"origin_choice": 2, "cell": {"a": 4.802, "c": 10.491}, "sites": [["Ba", "2c", 0.25, 0.25, 0.2391], ["Rh", "2c", 0.25, 0.25, 0.6199], ["Pd", "2a", 0.75, 0.25, 0], ["In", "2b", 0.75, 0.25, 0.5], ["In", "2c", 0.25, 0.25, 0.8763]], "relaxed_in": "r²SCAN", "starting_structure": "a calculated one from the Open Quantum Materials Database"}, "ground_state": {"method": "r²SCAN", "program": "our DFT code", "energy_above_hull_meV_per_atom": 33, "magnetic_order": "none"}, "notes_on_the_results": {"notes": ["By Löwdin's projections, In1's p orbital along the axis of Vzz holds 0.60 electrons, and the two across it 0.64 each on average; In2's p orbital along the axis of Vzz holds 0.71 electrons, and the two across it 0.64 each on average. These counts move charge from anions to cations, so they compare only between sites with like neighbours, and to about 0.03 electron. In our tests an imbalance of under 0.2 electron followed the gradient poorly.", "At Ba, Rh and Pd, a coarser mesh of k-points may change the gradient by up to a quarter, or by 0.04 × 10²¹ V/m² where it is small."]}, "run_times": {"this_property": ["Our DFT code, r²SCAN single point with electric field gradients, 2 runs (10 atoms): 11 s (768 k-points) and 18 s (1,620 k-points) on 16 vCPUs (AMD EPYC).", "Our DFT code, r²SCAN single point (10 atoms, 384 k-points): 33 s on 4 vCPUs (AMD EPYC).", "Together these used 9.9 vCPU-minutes."]}}